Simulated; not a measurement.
{"formula": "La2Mg6In3", "space_group": "P-62m", "property": "Bader charges", "method": {"name": "r²SCAN, with Bader's analysis of the density", "program": "our DFT code", "known_error": "In our tests on over 100 crystals, our DFT code's and VASP's mean charges of an element differed by 0.01 e in the median, and by about 0.3 e at most, in perchlorates, where our DFT code's match a calculation with all the electrons."}, "notes": ["Sites are numbered by element in the order of the structure's list, and are given only where an element's atoms differ by 0.05 e or more.", "A Bader charge is not an oxidation state: in a salt it's usually smaller, and in an alloy it also counts how the atoms share the space.", "Our own script averages the atoms' charges, and gives any maximum of the density on a bond between two like atoms of a non-metal or metalloid to those atoms.", "Electrons between the atoms, as in an electride, count as an atom's unless the density has a maximum there."], "values": {"mean_charges_e": {"La": 1.38, "Mg": 1.05, "In": -2.82}, "charges_of_unlike_sites_e": {"Mg1": 0.84, "Mg2": 1.26}, "mean_basin_volumes_Å3": {"La": 27.9, "Mg": 12.7, "In": 52.6}, "electrons_outside_the_atoms_per_formula_unit": 0.59}, "structure": {"cell": {"a": 8.541, "c": 4.692}, "sites": [["La", "2c", "1/3", "2/3", 0], ["Mg", "3f", 0.2039, 0, 0], ["Mg", "3g", 0.7244, 0, 0.5], ["In", "3g", 0.3926, 0, 0.5]], "relaxed_in": "r²SCAN", "starting_structure": "a calculated one from the Alexandria database"}, "ground_state": {"method": "r²SCAN", "program": "our DFT code", "energy_above_hull_meV_per_atom": 72, "magnetic_order": "none"}, "notes_on_the_results": {"notes": ["The density has maxima away from the nuclei, whose 0.59 electrons per formula unit belong to no atom.", "The basins leave out 2% of the cell, where the density is under 0.001 electrons per bohr³ or belongs to no atom."]}, "run_times": {"this_property": ["Our DFT code, r²SCAN single point with Bader charges (11 atoms, 396 k-points): 47 s on 4 vCPUs (AMD EPYC)."]}}